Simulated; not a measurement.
{"formula": "Cs3Pb2Br7", "space_group": "I4/mmm", "property": "refractive index and optical absorption", "method": {"name": "r²SCAN with spin–orbit coupling, by independent particles, with the shift that would give HSE06's gap without the coupling, and without excitons, local fields or phonons", "program": "dft", "known_error": "In our tests it missed 15 measured gaps of compounds of Tl, Pb or Bi by 0.4 eV on average, mostly too low, and eight refractive indices were 4% too high."}, "notes": ["Each transition is smeared by 0.1 eV, which limits how well an onset is placed.", "If this is a halide perovskite, its gap with the coupling is far too narrow: in our tests by 0.5 eV with germanium, and in static cubic cells by 1.1 to 2.1 with tin and 1.5 with lead.", "The remaining notes are on the crystal's structure and ground state.", "Without spin–orbit coupling, the gap in r²SCAN+rVV10 of a halide of Tl or Pb is typically about 10% too narrow.", "With spin–orbit coupling a gap in r²SCAN+rVV10 is usually too narrow, so it needn't be nearer the real one than the gap without."], "caution": "Some of these results are doubtful; see the notes after them.", "structure": {"cell": {"a": 5.862, "c": 29.449}, "sites": [["Cs", "2a", 0, 0, 0], ["Cs", "4e", 0, 0, 0.1788], ["Pb", "4e", 0, 0, 0.3983], ["Br", "2b", 0, 0, 0.5], ["Br", "4e", 0, 0, 0.2985], ["Br", "8g", 0, 0.5, 0.0954]], "relaxed_in": "r²SCAN+rVV10", "starting_structure": "a calculated one from the Alexandria database"}, "values": {"refractive_index_at_long_wavelengths": 2.03, "electronic_permittivity": 4.14, "refractive_index_at_589_nm": 2.2, "refractive_index_at_589_nm_by_polarisation": {"across c": 2.23, "along c": 2.12}, "birefringence_at_long_wavelengths": 0.078, "birefringence_at_589_nm": 0.109, "abbe_number": null, "onset_of_direct_absorption_at_1_per_μm_eV": 1.61, "onset_above_band_gap_eV": 0.0, "onset_of_direct_absorption_at_10_per_μm_eV": 2.97, "direct_absorption_at_589_nm_per_μm": 3.4, "efficiency_of_an_ideal_solar_cell_0.5_μm_thick_by_direct_absorption_percent": 28.8}, "ground_state": {"method": "r²SCAN+rVV10", "program": "dft", "energy_above_hull_meV_per_atom": 31, "magnetic_order": "none"}, "notes_on_the_results": {"notes": ["Every transition is moved up by 0.25 eV, which without the coupling would make the least direct gap 2.59 eV, as in HSE06. The coupling narrows r²SCAN's least direct gap by 0.97 eV, to 1.36 eV, which the shift makes 1.61 eV. It narrows r²SCAN's band gap by 0.97 eV, and the same change turns the 2.59 eV in HSE06 into 1.61 eV.", "Some polarisation reaches 1 per μm at 1.61 eV, and at 2.04 eV all of them do, a spread of 0.43 eV. By axis, it is first reached at 1.61 eV across c and 2.04 eV along c.", "Up to 9 eV, the mean ε₂, smoothed by 0.1 eV, has peaks of 2.3 at 3.2 eV, 3.7 at 4.5 eV and 3.1 at 8.2 eV.", "Light of 589 nm lies above the direct gap, so the index there is the real part of a complex one, which we haven't tested and which can change fast with the wavelength. The mean index rises by 0.0589 from 656 to 486 nm, for an Abbe number of 20.3, which doesn't count, since the crystal absorbs at or near those wavelengths.", "Sunlight (AM1.5G) offers 25.0 mA/cm² above the band gap of 1.61 eV, of which a film 500 nm thick on a mirror, with no reflection at its front, absorbs 23.8. With only the radiative loss of a perfect absorber with that gap, a film's efficiency would be 28.8%.", "Without the coupling, by the same functional and shift, absorption would reach 1 per μm at 2.59 eV, which is at its band gap of 2.59 eV; the spread between polarisations would be 0.69 eV; the index at 589 nm would be 2.10; a film's efficiency would be 10.7%."]}, "run_times": {"this_property": ["r²SCAN single point, 2 runs (12 atoms): 7 s (25 k-points) and 20 s (100 k-points) on 4 vCPUs (Intel Xeon).", "r²SCAN single point with band energies, 2 runs (12 atoms, 25 k-points): 11 s (bands at 8 k-points) and 14 s (bands at 26 k-points) on 4 vCPUs (Intel Xeon).", "HSE06 single point with band energies (12 atoms, 25 k-points, bands at 2 k-points): 9 s on 16 vCPUs (AMD EPYC).", "r²SCAN+SOC single point with band energies (12 atoms, 25 k-points, with a search for the band edges over many further k-points): 9 s on 16 vCPUs (Intel Xeon).", "r²SCAN+SOC single point with independent-particle optics (12 atoms, 25 k-points, 1,600-point k-mesh for the optics, 272 bands): 9.6 min on 16 vCPUs (Intel Xeon).", "r²SCAN single point with independent-particle optics (12 atoms, 25 k-points, 1,600-point k-mesh for the optics, 136 bands): 36 s on 16 vCPUs (Intel Xeon).", "r²SCAN single point with independent-particle optics (12 atoms, 49 k-points, 136 bands, k·p interpolation between the k-points): 63 s on 4 vCPUs (Intel Xeon).", "Together these used 2.9 vCPU-hours."]}}